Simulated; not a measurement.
{"title": "Ga(C₂H₅)₂* → GaC₂H₅* + H* + C₂H₄(g), at two bonded surface atoms (In–H and As–Ga(C₂H₅)₂) on InAs(110)", "sort": "β-hydride elimination", "process": "epitaxy on InAs from the vapour, or its doping, pretreatment or contamination", "equation": "Ga(C₂H₅)₂* → GaC₂H₅* + H* + C₂H₄(g)", "surface": "InAs(110): unreconstructed, and the face of cleavage rather than the usual one of growth. It is clean but for the reacting site. The site is two bonded surface atoms (In and As), of which the first bears H and the second Ga(C₂H₅)₂. In the equation, * marks a group on the surface.", "series": [{"series": "β-hydride elimination, as the crystal changes (reaction: Ga(C₂H₅)₂* → GaC₂H₅* + H* + C₂H₄(g); face: (110); cover of the other sites: none; site: two bonded surface atoms; group's atom: the anion; other atom's group: H)", "what_changes": "the crystal", "here": "InAs, at two bonded surface atoms (In–H and As–Ga(C₂H₅)₂)"}], "method": {"slab": "The slab has 5 atomic layers, and was built at the bulk's r²SCAN+rVV10 lattice constants. Its lowest layer is held, as is the underside's ending of H. The top's reconstruction and cover were chosen, and weren't tested against others. For this record DFT relaxed all but the 24 held atoms of the slab's 88 (GaIn₃₀As₃₀C₄H₂₃), in a periodic cell of 12.90 by 12.17 Å at 90° (1.57 nm²) that is 27.5 Å high.", "dft": "Plane-wave PAW DFT in our DFT code, with a cutoff of 510 eV (around which the plane waves fade out), a 2×2 mesh of k-points shifted from Γ by 0.5 and 0.5 of a step, Gaussian smearing of 0.02 eV and a dipole correction. Each gas is one molecule in a box, at the same cutoff. Structures were converged on r²SCAN+rVV10's own forces, to 0.03 eV/Å unless a doubt says otherwise, by our optimiser, in which a learned potential only chooses the next point. Each energy is then a single point with a search for lower electronic states, magnetic ones included. The values in HSE06-D3(BJ), rev-vdW-DF2, RPBE and ωB97M-V are such single points on r²SCAN+rVV10's structures, and not those methods' own minima or saddles. RPBE has no dispersion term, so can put a state that dispersion binds, as it does a large adsorbed molecule, far too high.", "search": "Paths were searched with the potential PET-MAD (PET-MAD-S 1.6, learned from r²SCAN without spin), with D3(BJ) added. From 6 choices of reacting atoms it relaxed 105 poses with the bonds half made, tried to climb from 16 of them to saddles, and drove the bonds from 10 other starts, and found 8 paths, repeats included. The choices were of these sorts: the group's β H atom goes to a surface In atom that is bonded to its site; the group's β H atom goes to a surface As atom that is two bonds from its site. 4 of the lowest paths were then tried in DFT. The record gives one that runs downhill from the gas if there is one, and otherwise the lowest, preferring those without side reactions. Each saddle has a negative curvature in DFT, and was followed down on both sides. A lower path, or another reaction altogether, may exist.", "zero_point_terms": "They are harmonic, from the vibrations of 15 atoms at and around the reacting bonds, with all the others held. Each is for r²SCAN+rVV10's own states, and needn't suit a method whose value is between others.", "warnings": "The optimiser's points go through the program's interface for dynamics, which can warn of a trajectory's energy whenever the search jumps to an unrelated structure. A real change of electronic state at a given structure shows against its single point, and is then listed as a doubt."}, "known_errors": ["Too few measurements were found to check this sort of step. Against 2 barriers to ethylene's leaving from ethyl groups on Si(001), with and without Ge, with zero-point terms added and the lowest of our mechanisms for each, r²SCAN+rVV10 was off by 0.06 eV on average (3% of their mean size), and too high in 1. On the same structures the error was 0.17 eV (9%) in HSE06-D3(BJ), 0.16 eV (8%) in rev-vdW-DF2, 0.59 eV (31%) in RPBE. Both references rest on desorption peaks with an assumed prefactor, and are uncertain by about 15%.", "In 94 random steps of this kind, a second search with two to four times the tries found a path more than 0.1 eV lower, or one with no barrier, in 6, where barriers averaged 1.0 eV. Six slower ones hadn't ended, and neither search can find a mechanism that wasn't among its routes.", "On our structures, mostly of non-metals, VASP's single points repeated 133 of r²SCAN+rVV10's barriers to 0.008 eV on average (1% of their mean size), and 159 reaction energies to 0.012 eV (1%). A finer k-mesh moved such values by under 0.01 eV on average (under 1%), and by 0.17 eV at most.", "Energies are electronic ones, extrapolated to no smearing, with no zero-point, thermal or entropy terms and no spin–orbit coupling. They hold for this slab and coverage, and the slab's size wasn't varied for this case."], "reacting_bonds": {"site_and_mechanism": "the group's β H atom goes to a surface In atom that is bonded to its site", "bonds_to_form": ["H85–In7"], "bonds_to_break": ["C83–H85"], "bonds_free_to_break_or_stay": ["Ga74–C83", "Ga74–C82"]}, "outcome": "Two saddles were found on the path.", "values": [{"quantity": "barrier", "definition": "The energy of saddle 2 less that of the surface before the step. It's the path's largest rise from a minimum to a later saddle. The path itself starts 0.07 eV above the latter, and no barrier between those two was calculated.", "eV": {"r²SCAN+rVV10": 1.73, "HSE06-D3(BJ)": 1.91, "rev-vdW-DF2": 1.65, "RPBE": 1.63, "ωB97M-V": 1.99}, "agreement": "The slab's 4 methods with dispersion span 0.34 eV, or 20% of r²SCAN+rVV10's value.", "zero_point_term_to_add_eV": {"r²SCAN+rVV10": -0.17}}, {"quantity": "reverse barrier", "definition": "The energy of saddle 2 less that of the path's end. It's the largest such rise on the way back from the path's end.", "eV": {"r²SCAN+rVV10": 0.72, "HSE06-D3(BJ)": 0.8, "rev-vdW-DF2": 0.68, "RPBE": 0.57, "ωB97M-V": 0.99}, "agreement": "The slab's 4 methods with dispersion span 0.31 eV, or 43% of r²SCAN+rVV10's value.", "zero_point_term_to_add_eV": {"r²SCAN+rVV10": -0.03}}, {"quantity": "reaction energy"}, {"quantity": "reaction energy to the lowest product found"}, {"quantity": "reaction energy before anything leaves"}, {"quantity": "desorption energy of what leaves", "definition": "The energy of the products apart less that of the path's end. It includes the surface's relaxation afterwards, and no barrier to it was searched for.", "eV": {"r²SCAN+rVV10": 0.57, "HSE06-D3(BJ)": 0.61, "rev-vdW-DF2": 0.45, "RPBE": -0.11, "ωB97M-V": 0.59}, "agreement": "The slab's 4 methods with dispersion agree on the sign, and span 0.16 eV, or 28% of r²SCAN+rVV10's value. RPBE, without dispersion, has the opposite sign to r²SCAN+rVV10.", "zero_point_term_to_add_eV": {"r²SCAN+rVV10": -0.07}}], "rate_constants": {"about": "log₁₀ of rates in s⁻¹ over one saddle at one site, by harmonic transition-state theory. Each takes its method's energies, and r²SCAN+rVV10's quantum vibrations of the atoms that the zero-point terms cover, with those under 50 cm⁻¹ raised to that. The spread is that of the methods with dispersion. It isn't the whole error, since tunnelling, other paths, anharmonic motion and the other atoms' entropy are left out. None is given where a barrier is too low for the theory, or from a molecule that the method binds by under 3kT. They haven't been checked against measurements, and aren't rates of growth or etching.", "tables": [{"of": "From the surface before the step over saddle 2.", "rates": [{"celsius": 400, "log10_per_second": {"r²SCAN+rVV10": 0.5, "HSE06-D3(BJ)": -0.8, "rev-vdW-DF2": 1.1, "RPBE": 1.3, "ωB97M-V": -1.4}, "spread_in_decades": 2.5}, {"celsius": 550, "log10_per_second": {"r²SCAN+rVV10": 2.7, "HSE06-D3(BJ)": 1.7, "rev-vdW-DF2": 3.2, "RPBE": 3.4, "ωB97M-V": 1.2}, "spread_in_decades": 2.0}, {"celsius": 700, "log10_per_second": {"r²SCAN+rVV10": 4.3, "HSE06-D3(BJ)": 3.4, "rev-vdW-DF2": 4.7, "RPBE": 4.8, "ωB97M-V": 3.0}, "spread_in_decades": 1.7}]}, {"of": "Backwards from the path's end over saddle 2. The molecule can desorb instead, so this doesn't rank gases by how readily they react.", "rates": [{"celsius": 400, "log10_per_second": {"r²SCAN+rVV10": 7.0, "HSE06-D3(BJ)": 6.4, "rev-vdW-DF2": 7.2, "RPBE": null, "ωB97M-V": 4.9}, "spread_in_decades": 2.3}, {"celsius": 550, "log10_per_second": {"r²SCAN+rVV10": 7.9, "HSE06-D3(BJ)": 7.4, "rev-vdW-DF2": 8.1, "RPBE": null, "ωB97M-V": 6.2}, "spread_in_decades": 1.9}, {"celsius": 700, "log10_per_second": {"r²SCAN+rVV10": 8.6, "HSE06-D3(BJ)": 8.2, "rev-vdW-DF2": 8.7, "RPBE": null, "ωB97M-V": 7.1}, "spread_in_decades": 1.6}]}]}, "notes": ["Where two minima follow each other on the path, the saddle between them wasn't located. They can differ in conformation or in bonding."], "states": {"about": "All of these are r²SCAN+rVV10's, unless a key names another method. An atom's number is its place in the cell, and a bonded neighbour is any atom within about 1.3 times the sum of the covalent radii, which at a saddle can be a mere contact. Energies count from the surface before the step, with any arriving gas far away. An imaginary wavenumber is from DFT's curvature along a direction that the optimiser's model gave, so its size is a lower limit. Stiff vibrations are the harmonic ones above 1300 cm⁻¹, of the atoms around the reacting bonds alone. A slab's gap and edges are those of the whole thin slab at its k-points, surface states and underside included, so they aren't the material's own. Those points omit Γ, so they can overstate even the slab's gap, and serve only to compare states. Where a molecule has no bound empty level, its LUMO is a state of its box. The dipole is the whole cell's, and is positive where its positive end is on top.", "in_order": [{"state": "the surface before the step", "is": "a minimum", "energy_eV": 0.0, "lengths_Å": {"H85–In7": 4.53, "C83–H85": 1.1, "Ga74–C83": 2.92, "Ga74–C82": 1.97}, "bonded_neighbours_Å": {"In7": "As6 2.57, As19 2.59, As4 2.62", "Ga74": "C82 1.97, C75 1.98, As4 2.40", "C82": "H88 1.09, H87 1.09, C83 1.53, Ga74 1.97", "C83": "H84 1.09, H86 1.10, H85 1.10, C82 1.53", "H85": "C83 1.10"}, "bader_charges_e": {"In7": 0.76, "Ga74": 1.1, "C82": -0.35, "C83": 0.03, "H85": -0.04}, "gap_eV": {"r²SCAN+rVV10": 1.86, "HSE06-D3(BJ)": 2.21}, "band_edges_from_the_vacuum_eV": {"r²SCAN+rVV10": {"highest_filled": -5.03, "lowest_empty": -3.17}, "HSE06-D3(BJ)": {"highest_filled": -5.2, "lowest_empty": -2.99}}, "dipole_e_Å": 0.42}, {"state": "the path's start", "is": "a minimum", "energy_eV": 0.07, "lengths_Å": {"H85–In7": 4.75, "C83–H85": 1.09, "Ga74–C83": 2.95, "Ga74–C82": 1.96}}, {"state": "saddle 1", "is": "a saddle", "energy_eV": 0.24, "lengths_Å": {"H85–In7": 4.11, "C83–H85": 1.09, "Ga74–C83": 2.99, "Ga74–C82": 1.97}, "angles_deg": {"C83–H85–In7": 36}, "imaginary_wavenumber_per_cm": 29, "bonded_neighbours_Å": {"In7": "As19 2.58, As6 2.58, As4 2.60", "Ga74": "C75 1.96, C82 1.97, As4 2.41", "C82": "H88 1.09, H87 1.10, C83 1.52, Ga74 1.97", "C83": "H85 1.09, H86 1.09, H84 1.10, C82 1.52", "H85": "C83 1.09"}, "bader_charges_e": {"In7": 0.79, "Ga74": 1.12, "C82": -0.34, "C83": 0.04, "H85": 0.01}, "gap_eV": {"r²SCAN+rVV10": 1.84, "HSE06-D3(BJ)": 2.19}, "dipole_e_Å": 0.43}, {"state": "intermediate 1", "is": "a minimum", "energy_eV": -0.01, "lengths_Å": {"H85–In7": 3.87, "C83–H85": 1.09, "Ga74–C83": 3.03, "Ga74–C82": 1.98}, "other_bonds_since_the_reactants": "In8–Ga74 and H73–Ga74 formed"}, {"state": "intermediate 2", "is": "a minimum", "energy_eV": 0.0, "lengths_Å": {"H85–In7": 4.48, "C83–H85": 1.09, "Ga74–C83": 3.01, "Ga74–C82": 2.02}, "other_bonds_since_the_reactants": "H73–Ga74 formed, and In8–H73 parted"}, {"state": "saddle 2", "is": "a saddle", "energy_eV": 1.73, "lengths_Å": {"H85–In7": 1.82, "C83–H85": 1.82, "Ga74–C83": 3.19, "Ga74–C82": 2.28}, "angles_deg": {"C83–H85–In7": 128}, "imaginary_wavenumber_per_cm": 676, "bonded_neighbours_Å": {"In7": "H85 1.82, As19 2.63, As6 2.64, As4 2.65", "Ga74": "H73 1.56, C75 1.98, C82 2.28, As4 2.43", "C82": "H87 1.09, H88 1.09, C83 1.38, Ga74 2.28", "C83": "H86 1.08, H84 1.08, C82 1.38", "H85": "In7 1.82"}, "bader_charges_e": {"In7": 0.87, "Ga74": 1.11, "C82": -0.21, "C83": -0.02, "H85": -0.28}, "gap_eV": {"r²SCAN+rVV10": 1.81, "HSE06-D3(BJ)": 2.16}, "dipole_e_Å": 0.38, "other_bonds_since_the_reactants": "H73–Ga74 formed, and In8–H73 parted"}, {"state": "the path's end", "is": "a minimum", "energy_eV": 1.02, "lengths_Å": {"H85–In7": 1.74, "C83–H85": 4.55, "Ga74–C83": 2.58, "Ga74–C82": 2.62}, "bonded_neighbours_Å": {"In7": "H85 1.74, As6 2.65, As19 2.65, As4 2.75", "Ga74": "H73 1.55, C75 1.98, As4 2.44", "C82": "H88 1.08, H87 1.08, C83 1.34", "C83": "H84 1.08, H86 1.09, C82 1.34", "H85": "In7 1.74"}, "bader_charges_e": {"In7": 0.9, "Ga74": 1.08, "C82": -0.08, "C83": -0.1, "H85": -0.35}, "gap_eV": {"r²SCAN+rVV10": 1.83, "HSE06-D3(BJ)": 2.18}, "dipole_e_Å": 0.43, "other_bonds_since_the_reactants": "H73–Ga74 formed, and In8–H73 parted"}, {"state": "the surface after the step", "is": "a minimum", "lengths_Å": {"H85–In7": 1.73}, "stiff_vibrations_per_cm": [1448, 1754, 2966, 3022], "bonded_neighbours_Å": {"In7": "H85 1.73, As6 2.65, As19 2.66, As4 2.79", "Ga74": "H73 1.55, C75 1.98, As4 2.44", "H85": "In7 1.73"}, "bader_charges_e": {"In7": 0.91, "Ga74": 1.05, "H85": -0.34}, "gap_eV": {"r²SCAN+rVV10": 1.81, "HSE06-D3(BJ)": 2.16}, "band_edges_from_the_vacuum_eV": {"r²SCAN+rVV10": {"highest_filled": -5.25, "lowest_empty": -3.44}, "HSE06-D3(BJ)": {"highest_filled": -5.42, "lowest_empty": -3.27}}, "dipole_e_Å": 0.21, "other_bonds_since_the_reactants": "H73–Ga74 formed, and In8–H73 parted"}, {"state": "the leaving gas", "is": "a molecule of C₂H₄", "stiff_vibrations_per_cm": [1384, 1472, 1684, 3123, 3137, 3196, 3225], "bonded_neighbours_Å": {"C82": "H87 1.08, H88 1.08, C83 1.32", "C83": "H84 1.08, H86 1.08, C82 1.32"}, "bader_charges_e": {"C82": -0.03, "C83": -0.03}, "homo_lumo_gap_eV": {"r²SCAN+rVV10": 6.24, "HSE06-D3(BJ)": 7.1}}]}, "structures": {"about": "Positions in Å of the reacting groups and the atoms that hold them, with the vacuum along +z. The slab is periodic in its plane, so two bonded atoms may be printed a cell apart. The minima and saddles are r²SCAN+rVV10's.", "the path's start": "As4 2.21 4.57 15.86; As6 -2.17 4.22 16.30; In7 -0.16 5.64 15.56; As19 -0.01 7.55 13.82; H73 4.26 7.01 17.51; Ga74 2.47 3.36 17.92; C75 3.51 1.69 17.83; C82 1.77 4.22 19.54; C83 0.91 5.45 19.30; H84 0.00 5.19 18.75; H85 0.59 5.91 20.24; H86 1.44 6.21 18.73; H87 1.23 3.46 20.11; H88 2.65 4.47 20.15", "saddle 1": "As4 2.15 4.51 15.85; As6 -2.17 4.25 16.27; In7 -0.15 5.67 15.51; As19 -0.01 7.60 13.80; H73 4.12 6.66 17.59; Ga74 2.51 4.44 18.23; C75 3.81 3.15 18.92; C82 1.52 5.81 19.26; C83 0.70 6.81 18.47; H84 -0.18 6.33 18.01; H85 0.29 7.60 19.11; H86 1.28 7.31 17.69; H87 0.90 5.29 20.00; H88 2.30 6.33 19.83", "saddle 2": "As4 2.18 4.54 15.84; As6 -2.15 4.23 16.28; In7 -0.11 5.88 15.98; As19 -0.03 7.49 13.91; H73 3.54 4.54 18.87; Ga74 2.58 3.62 18.05; C75 2.75 1.64 17.99; C82 0.62 3.92 19.19; C83 0.02 5.16 19.17; H84 0.43 5.98 19.76; H85 0.26 6.25 17.73; H86 -1.01 5.26 18.87; H87 0.05 3.07 18.85; H88 1.34 3.74 19.98", "the path's end": "As4 2.11 4.50 15.99; As6 -2.16 4.27 16.30; In7 -0.18 6.01 16.14; As19 -0.02 7.44 13.91; H73 2.90 4.15 19.25; Ga74 2.84 3.27 17.97; C75 3.96 1.66 17.71; C82 1.05 1.67 19.02; C83 0.38 2.50 18.22; H84 0.01 3.46 18.56; H85 0.03 6.99 17.55; H86 0.12 2.24 17.20; H87 1.37 0.69 18.69; H88 1.27 1.94 20.05"}, "run_times": ["relaxations with the learned potential PET-MAD and D3(BJ) (88 atoms): 95 s on 8 vCPUs (AMD EPYC).", "search for the step's paths with the learned potential PET-MAD and D3(BJ) (88 atoms): 2,181 s on 16 vCPUs (AMD EPYC).", "r²SCAN+rVV10 relaxation in our DFT code, with the learned potential PET-MAD choosing the steps, 8 runs (82 to 88 atoms): 112 to 275 s each on 16 vCPUs (AMD EPYC, Intel Xeon).", "r²SCAN+rVV10 single point in our DFT code, with a search for lower electronic states, 14 runs (82 to 88 atoms): 125 to 612 s each on 16 vCPUs (AMD EPYC, AMD EPYC 9755, Intel Xeon, Intel Xeon 6975P-C).", "r²SCAN+rVV10 search for saddles and their ends in our DFT code, with the learned potential PET-MAD choosing the steps (88 atoms): 4,218 s on 16 vCPUs (AMD EPYC).", "search for the lowest product with the learned potential PET-MAD and D3(BJ), 2 runs (88 atoms): 275 to 615 s each on 16 vCPUs (Intel Xeon).", "r²SCAN+rVV10 relaxation of a molecule in our DFT code, with the learned potential PET-MAD choosing the steps (6 atoms): 20 s on 8 vCPUs (Intel Xeon).", "r²SCAN+rVV10 single point of a molecule in our DFT code, with a search for lower electronic states (6 atoms): 37 s on 8 vCPUs (Intel Xeon).", "rev-vdW-DF2 single point in our DFT code, with a search for lower electronic states, 2 runs (82 to 88 atoms): 189 to 199 s each on 16 vCPUs (AMD EPYC 9755).", "RPBE single point in our DFT code, with a search for lower electronic states, 2 runs (82 to 88 atoms): 136 to 163 s each on 16 vCPUs (Intel Xeon).", "HSE06-D3(BJ) single point in our DFT code, with a search for lower electronic states (82 atoms): 1,810 s on 16 vCPUs (AMD EPYC 9755).", "a run of our DFT code that needed more memory (82 atoms): 3,717 s on 16 vCPUs (AMD EPYC 9755).", "ωB97M-V single point in our DFT code, with a search for lower electronic states, 2 runs (82 to 88 atoms): 85 to 89 s each on one H100.", "rev-vdW-DF2 single point of a molecule in our DFT code, with a search for lower electronic states (6 atoms): 30 s on 8 vCPUs (Intel Xeon).", "RPBE single point of a molecule in our DFT code, with a search for lower electronic states (6 atoms): 13 s on 8 vCPUs (Intel Xeon).", "HSE06-D3(BJ) single point of a molecule in our DFT code, with a search for lower electronic states (6 atoms): 34 s on 8 vCPUs (Intel Xeon).", "ωB97M-V single point of a molecule in our DFT code, with a search for lower electronic states (6 atoms): 100 s on 8 vCPUs (Intel Xeon).", "HSE06-D3(BJ) single point in our DFT code, with a search for lower electronic states (88 atoms): 32 s on one H100.", "rev-vdW-DF2 single points on 4 structures in our DFT code, with a search for lower electronic states (88 atoms): 799 s on 16 vCPUs (Intel Xeon 6975P-C).", "RPBE single points on 4 structures in our DFT code, with a search for lower electronic states (88 atoms): 490 s on 16 vCPUs (Intel Xeon).", "HSE06-D3(BJ) single points on 4 structures in our DFT code, with a search for lower electronic states (88 atoms): 118 s on one H100.", "ωB97M-V single points on 4 structures in our DFT code, with a search for lower electronic states (88 atoms): 339 s on one H100.", "r²SCAN+rVV10 force constants by finite differences in our DFT code, 5 runs (82 to 88 atoms): 2,340 to 4,570 s each on 16 vCPUs (Intel Xeon, Intel Xeon Platinum 8488C).", "r²SCAN+rVV10 force constants by finite differences in our DFT code (6 atoms): 157 s on 8 vCPUs (Intel Xeon)."]}